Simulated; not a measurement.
{"formula": "Y2Au6Si3", "space_group": "P-62m", "property": "plasma frequency and Fermi velocity", "method": {"name": "r²SCAN", "program": "The DFT code and BoltzTraP2 26.3.1", "known_error": "In our tests on 28 metals, its plasma frequencies missed the measured ones by 13% in the median and were mostly too high, most of all in the magnets Fe and FeSn, at 1.7 and 2.6 times the measured."}, "notes": ["BoltzTraP2 interpolated the bands from 209 irreducible k-points. The sums over the Fermi surface are at 300 K, without spin–orbit coupling. The plasma frequency is Drude's, unscreened. All electrons are taken to have one mean free path λ, which isn't calculated. Correlations that make electrons heavier are left out."], "values": {"plasma_frequency_eV": 3.88, "rms_fermi_velocity_1e5_m_per_s": 5.66, "resistivity_times_mean_free_path_1e-16_ohm_m2": 19.5, "lowest_plasma_frequency_eV": 2.81, "highest_plasma_frequency_eV": 5.42, "resistivity_times_mean_free_path_along_best_axis_1e-16_ohm_m2": 10.7, "resistivity_times_mean_free_path_along_worst_axis_1e-16_ohm_m2": 33.3}, "structure": {"cell": {"a": 7.532, "c": 4.337}, "sites": [["Y", "2c", "1/3", "2/3", 0], ["Au", "3f", 0.218, 0, 0], ["Au", "3g", 0.6723, 0, 0.5], ["Si", "3g", 0.3551, 0, 0.5]], "relaxed_in": "r²SCAN", "starting_structure": "a calculated one from the Alexandria database"}, "ground_state": {"method": "r²SCAN", "program": "dft", "energy_above_hull_meV_per_atom": 0, "magnetic_order": "none"}, "notes_on_the_results": {"notes": ["The plasma frequency is 2.81 eV in the ab plane and 5.42 along c, with a root mean square of 3.88. On their own k-mesh, these sums have 0.35 states per eV and atom at the Fermi level.", "The resistivity times λ is 33.3 × 10⁻¹⁶ Ω m² in the ab plane and 10.7 along c, with a harmonic mean of 19.5."]}, "run_times": {"this_property": ["r²SCAN single point with band energies (11 atoms, 243 k-points, bands at 42 k-points): 25 s on 4 vCPUs (AMD EPYC).", "r²SCAN single point with band energies, 4 runs (11 atoms, 243 k-points): from 11 s (bands at 96 k-points) to 31 s (bands at 320 k-points) on 16 vCPUs (AMD EPYC), summing to 94 s.", "BoltzTraP2, band interpolation and Boltzmann transport, 3 runs (11 atoms, 7 bands): from 4 s (42 irreducible k-points) to 6 s (209 irreducible k-points) on 4 vCPUs (AMD EPYC), summing to 14 s.", "Together these used 28 vCPU-minutes."]}}